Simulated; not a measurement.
{"formula": "SrPd5Si3", "space_group": "Cmcm", "property": "Bader charges", "method": {"name": "r²SCAN, with Bader's analysis of the density", "program": "our DFT code", "known_error": "In our tests on over 100 crystals, our DFT code's and VASP's mean charges of an element differed by 0.01 e in the median, and by about 0.3 e at most, in perchlorates, where our DFT code's match a calculation with all the electrons."}, "notes": ["Sites are numbered by element in the order of the structure's list, and are given only where an element's atoms differ by 0.05 e or more.", "A Bader charge is not an oxidation state: in a salt it's usually smaller, and in an alloy it also counts how the atoms share the space.", "Our own script averages the atoms' charges, and gives any maximum of the density on a bond between two like atoms of a non-metal or metalloid to those atoms.", "Electrons between the atoms, as in an electride, count as an atom's unless the density has a maximum there."], "values": {"mean_charges_e": {"Sr": 1.46, "Pd": -0.62, "Si": 0.54}, "charges_of_unlike_sites_e": {"Pd1": -0.53, "Pd2": -0.62, "Pd3": -0.66, "Si1": 0.37, "Si2": 0.63}, "mean_basin_volumes_Å3": {"Sr": 19.2, "Pd": 18.8, "Si": 14.2}}, "structure": {"cell": {"a": 3.935, "b": 12.506, "c": 12.678}, "sites": [["Sr", "4c", 0, 0.157, 0.25], ["Pd", "4a", 0, 0, 0], ["Pd", "8f", 0, 0.2041, 0.5716], ["Pd", "8f", 0, 0.4463, 0.1447], ["Si", "4c", 0, 0.8877, 0.25], ["Si", "8f", 0, 0.3855, 0.5356]], "relaxed_in": "r²SCAN", "starting_structure": "a calculated one from the Alexandria database"}, "ground_state": {"method": "r²SCAN", "program": "our DFT code", "energy_above_hull_meV_per_atom": 14, "magnetic_order": "none"}, "run_times": {"this_property": ["Our DFT code, r²SCAN single point with Bader charges (18 atoms, 324 k-points): 54 s on 16 vCPUs (Intel Xeon)."]}}